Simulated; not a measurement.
{"material": "amorphous Al₇₆Mg₂₄ oxide", "family": "amorphous high-κ oxides", "design": {"base": "Al", "second": "Mg", "second_percent": 24, "third": null, "third_percent": 0, "fourth": null, "fourth_percent": 0, "nitrogen": 0}, "nominal_atomic_percent": {"Al": 31.93, "Mg": 10.08, "O": 57.98}, "method": "One cell of this glass, which learned potentials quenched from the melt and DFT then relaxed. One cell's values scatter about the glass's. Springs kept the hot anions from pairing. So fast a quench leaves more disorder than a real glass has, and the composition may really crystallise or unmix. VASP then calculated the cells in r²SCAN+rVV10 at one k-point, without spin. A cell counts as relaxed if no force is over 0.15 eV/Å. A learned potential proposes how the ions follow a strain or a field, and directions in which it slides are pinned. That can leave one cell's modulus a fifth too high. The moduli are Voigt's averages, an upper bound. Neighbours are counted within 1.32 times the cation's usual distance to its three nearest anions, and their means are over the cations. The mean bond length averages each kind of bond's median. The formation energy is from the elements' crystals and molecules, whose runs had their own cutoff and k-meshes, with no correction. The electrons' responses are plain r²SCAN's. The spectrum is of independent electrons on a finer mesh, with the empty bands raised by HSE06's shift. Tauc's line is fitted where α is 30,000 to 200,000 per cm, and no gap is given where it ends well below the cells' lowest transitions. The index is at 633 nm, from ε∞ in a finite field, with that spectrum's dispersion.", "check_against_measurements": {"summary": "Against measurements on dense films and bulk glasses of oxides and oxynitrides, this method's mean error, and its root-mean-square error in a change, were: density 1% low and 5% (45 cases); Young's modulus 18% low and 21% (29 cases); index 1% high and 3% (34 cases); dielectric constant κ 3% low and 37% (76 cases); Tauc gap 13% low and 23% (31 cases, and 1 with no value). Over amorphous materials of all sorts, they were 1% high and 2% for 50 bond lengths, and 1% high and 13% for 53 coordination numbers. No formation energy or thermal conductivity was compared.", "properties": {"density": {"bar": "met", "least_change_taken_as_resolved": "12%"}, "Young's modulus": {"bar": "missed, with an error in a change of 21% (23% among films), against a bar of 11% and 64% for predicting no change", "least_change_taken_as_resolved": "26%"}, "refractive index": {"bar": "missed, with an error in a change of 4.1% among films, against a bar of 3.5% and 19% for predicting no change", "least_change_taken_as_resolved": "7%"}, "dielectric constant κ": {"bar": "missed, with an error in a change of 37% (45% among films), against a bar of 15% and 90% for predicting no change", "least_change_taken_as_resolved": "57%"}, "Tauc gap": {"bar": "missed, with an error in a change of 23%, against a bar of 9% and 39% for predicting no change", "least_change_taken_as_resolved": "26%"}, "mean bond length": {"bar": "missed, with an error in a change of 2.7% among films, against a bar of 2% and 22% for predicting no change", "least_change_taken_as_resolved": "4%"}, "mean coordination number": {"bar": "missed, with an error in a change of 13% (15% among films), against a bar of 10% and 69% for predicting no change", "least_change_taken_as_resolved": "17%"}}}, "atoms_in_the_cell": {"Al": 32, "Mg": 10, "O": 58}, "density_g_per_cm3": 2.986, "youngs_modulus_gpa": 113.704, "mean_coordination": 4.452, "mean_bond_length_angstrom": 1.842, "formation_energy_ev_per_atom": -3.159, "bulk_modulus_gpa": 106.023, "shear_modulus_gpa": 43.029, "failures": [], "structure_from_the_learned_potential": {"cubic_cell_side_angstrom": 10.428, "positions_angstrom": {"Al": [[6.525, 3.14, 5.728], [9.833, 10.216, 1.198], [4.821, 9.081, 1.3], [2.046, 2.647, 5.098], [8.368, 2.601, 9.326], [1.951, 6.41, 4.189], [4.896, 6.338, 8.143], [2.888, 7.63, 7.335], [2.495, 0.175, 6.199], [8.808, 2.955, 3.9], [7.221, 10.127, 10.24], [7.014, 5.215, 2.6], [0.1, 8.07, 3.298], [7.09, 0.515, 4.364], [3.003, 4.428, 9.415], [8.633, 8.909, 5.893], [4.391, 9.679, 8.741], [9.997, 5.167, 2.63], [6.968, 0.398, 7.37], [4.017, 6.005, 1.739], [3.158, 9.16, 3.544], [10.362, 4.697, 10.206], [10.191, 1.053, 6.956], [5.098, 3.863, 0.355], [2.154, 0.965, 2.431], [1.339, 9.673, 8.951], [7.566, 7.783, 8.237], [6.595, 4.47, 8.634], [10.328, 6.886, 8.123], [6.281, 8.097, 3.523], [4.727, 2.424, 3.291], [1.814, 5.331, 6.71]], "Mg": [[1.955, 3.741, 1.879], [9.465, 3.891, 6.94], [0.685, 2.086, 9.889], [6.994, 2.028, 1.68], [10.331, 0.389, 4.238], [8.732, 7.311, 0.663], [5.208, 8.568, 6.053], [3.733, 1.322, 0.184], [4.803, 5.543, 4.77], [4.456, 2.261, 7.637]], "O": [[2.902, 10.298, 9.427], [6.412, 8.713, 1.935], [2.841, 2.393, 3.448], [3.924, 7.638, 1.296], [4.669, 6.695, 6.404], [8.6, 1.209, 3.85], [3.455, 9.258, 6.76], [3.507, 10.203, 2.089], [6.602, 1.348, 5.87], [2.083, 4.348, 5.352], [8.172, 0.486, 1.062], [5.376, 10.049, 10.322], [3.078, 1.837, 6.299], [8.759, 0.109, 6.588], [5.226, 0.498, 7.855], [7.816, 8.525, 9.796], [6.795, 8.99, 7.196], [0.519, 0.362, 2.443], [9.048, 7.754, 7.234], [2.262, 10.418, 4.444], [4.981, 5.061, 9.364], [0.465, 1.838, 5.494], [0.19, 6.334, 3.784], [8.219, 3.574, 5.453], [4.672, 8.567, 4.159], [4.251, 7.906, 8.65], [8.509, 5.905, 2.008], [3.307, 4.7, 0.749], [5.867, 1.081, 3.3], [0.196, 10.411, 10.045], [0.679, 5.129, 1.313], [5.61, 5.181, 1.569], [5.283, 3.594, 4.515], [7.608, 0.932, 8.956], [10.319, 3.606, 3.357], [0.181, 5.423, 7.203], [6.704, 6.293, 8.227], [6.708, 3.262, 10.132], [1.338, 7.965, 8.358], [2.954, 5.659, 8.033], [4.901, 2.507, 1.515], [9.524, 3.137, 0.14], [1.881, 8.016, 3.348], [1.106, 10.424, 7.325], [2.032, 1.966, 0.981], [6.416, 6.365, 3.846], [9.892, 2.224, 8.147], [3.342, 5.687, 3.366], [8.233, 4.069, 8.337], [9.913, 8.947, 4.683], [9.707, 6.293, 9.656], [1.311, 3.973, 9.345], [9.766, 8.526, 1.779], [3.891, 2.857, 9.396], [7.22, 9.146, 4.676], [7.537, 3.542, 2.812], [2.06, 6.907, 5.898], [5.792, 3.663, 7.221]]}}, "structure_relaxed_by_dft": {"cubic_cell_side_angstrom": 10.419, "positions_angstrom": {"Al": [[6.522, 3.133, 5.721], [9.82, 10.21, 1.199], [4.828, 9.076, 1.297], [2.047, 2.641, 5.094], [8.367, 2.601, 9.317], [1.945, 6.407, 4.191], [4.891, 6.336, 8.146], [2.887, 7.622, 7.333], [2.493, 0.167, 6.19], [8.816, 2.942, 3.895], [7.215, 10.131, 10.223], [7.004, 5.21, 2.61], [0.099, 8.057, 3.283], [7.086, 0.504, 4.352], [3.004, 4.428, 9.414], [8.633, 8.896, 5.885], [4.382, 9.676, 8.731], [9.987, 5.161, 2.614], [6.964, 0.394, 7.356], [4.009, 5.999, 1.746], [3.157, 9.147, 3.529], [10.35, 4.698, 10.192], [10.18, 1.053, 6.951], [5.091, 3.863, 0.36], [2.149, 0.962, 2.425], [1.332, 9.668, 8.944], [7.554, 7.777, 8.227], [6.586, 4.463, 8.626], [10.313, 6.886, 8.114], [6.28, 8.083, 3.525], [4.718, 2.411, 3.287], [1.815, 5.321, 6.714]], "Mg": [[1.939, 3.731, 1.88], [9.459, 3.891, 6.933], [0.69, 2.088, 9.878], [6.989, 2.037, 1.672], [10.329, 0.379, 4.238], [8.705, 7.311, 0.659], [5.2, 8.569, 6.048], [3.732, 1.32, 0.188], [4.794, 5.531, 4.791], [4.447, 2.257, 7.626]], "O": [[2.895, 10.298, 9.418], [6.415, 8.691, 1.931], [2.84, 2.384, 3.447], [3.92, 7.636, 1.31], [4.666, 6.699, 6.409], [8.598, 1.199, 3.845], [3.453, 9.247, 6.76], [3.508, 10.197, 2.078], [6.603, 1.345, 5.859], [2.092, 4.341, 5.353], [8.164, 0.494, 1.058], [5.374, 10.055, 10.316], [3.074, 1.826, 6.293], [8.754, 0.106, 6.58], [5.223, 0.497, 7.844], [7.805, 8.529, 9.781], [6.786, 8.982, 7.187], [0.514, 0.363, 2.439], [9.034, 7.746, 7.224], [2.263, 10.405, 4.435], [4.971, 5.051, 9.359], [0.462, 1.838, 5.486], [0.189, 6.321, 3.775], [8.218, 3.562, 5.447], [4.67, 8.563, 4.156], [4.251, 7.906, 8.654], [8.496, 5.9, 2.003], [3.302, 4.695, 0.757], [5.861, 1.071, 3.29], [0.187, 10.409, 10.035], [0.683, 5.13, 1.303], [5.603, 5.179, 1.574], [5.278, 3.584, 4.508], [7.601, 0.942, 8.94], [10.322, 3.597, 3.335], [0.177, 5.426, 7.194], [6.696, 6.284, 8.231], [6.706, 3.263, 10.129], [1.333, 7.961, 8.352], [2.953, 5.662, 8.036], [4.893, 2.504, 1.513], [9.518, 3.137, 0.143], [1.877, 8.008, 3.345], [1.108, 0.004, 7.32], [2.03, 1.968, 0.978], [6.408, 6.353, 3.861], [9.889, 2.225, 8.141], [3.342, 5.685, 3.377], [8.222, 4.061, 8.32], [9.905, 8.93, 4.669], [9.69, 6.29, 9.648], [1.312, 3.974, 9.333], [9.757, 8.517, 1.766], [3.884, 2.851, 9.388], [7.218, 9.132, 4.674], [7.537, 3.539, 2.819], [2.063, 6.894, 5.899], [5.781, 3.665, 7.209]]}}, "run_times": ["melt and quench on the learned potential PET-MAD-S 1.6 (with VASP's single points, to correct its pressure), 6 runs (100 atoms): 4,317 to 8,632 s each on 4 vCPUs (AMD EPYC).", "r²SCAN+rVV10 relaxation in VASP, 6 runs (100 atoms): 164 to 1,147 s each on 16 vCPUs (AMD EPYC, Intel Xeon).", "r²SCAN response to a field in VASP, 4 runs (100 atoms): 485 to 957 s each on 16 vCPUs (AMD EPYC, Intel Xeon).", "r²SCAN+rVV10 force constants in VASP, 4 runs (100 atoms): 424 to 649 s each on 16 vCPUs (AMD EPYC).", "r²SCAN+rVV10 elastic constants in VASP, with no result: 696 s on 16 vCPUs (Intel Xeon).", "HSE06 levels in VASP, 4 runs (100 atoms): 106 to 135 s each on 16 vCPUs (AMD EPYC).", "r²SCAN optical spectrum in VASP, 4 runs (100 atoms): 302 to 706 s each on 16 vCPUs (AMD EPYC, Intel Xeon).", "r²SCAN+rVV10 elastic constants in VASP, 5 runs (100 atoms): 629 to 870 s each on 16 vCPUs (AMD EPYC, Intel Xeon)."]}